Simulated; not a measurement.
{"formula": "YMo2SbO9", "space_group": "C2/c", "property": "band gap under pressure", "method": {"name": "r²SCAN, from cells of slightly less and more volume with the shape and atoms relaxed, at 0 K", "program": "dft", "known_error": "In our tests of r²SCAN on nine mostly stiff crystals without moments, the gap's dE/d ln V was on average 1.0 eV from the measured one and its dE/dP 7 meV per GPa, though a soft crystal's error per GPa can be many times that."}, "notes": ["The slopes leave out spin–orbit coupling, which can change them.", "The remaining notes are on the crystal's structure and ground state.", "In a wide-gap oxide of Ti, V, Nb, Ta, Mo or W, the gap in r²SCAN is typically 0 to 15% below the measured edge of absorption, by our tests."], "structure": {"cell": {"a": 12.914, "b": 14.119, "c": 10.712, "beta": 123.86}, "sites": [["Y", "4e", 0, 0.1258, 0.25], ["Y", "4e", 0, 0.6714, 0.25], ["Mo", "8f", 0.1533, 0.1067, 0.0267], ["Mo", "8f", 0.2464, 0.1879, 0.6957], ["Sb", "8f", 0.135, 0.4822, 0.5343], ["O", "8f", 0.0182, 0.4416, 0.6011], ["O", "8f", 0.0806, 0.0147, 0.899], ["O", "8f", 0.0831, 0.2141, 0.9341], ["O", "8f", 0.1176, 0.263, 0.2729], ["O", "8f", 0.1343, 0.0883, 0.176], ["O", "8f", 0.1402, 0.1648, 0.5046], ["O", "8f", 0.1791, 0.269, 0.7549], ["O", "8f", 0.1876, 0.4085, 0.9231], ["O", "8f", 0.2133, 0.4232, 0.2013]], "relaxed_in": "r²SCAN", "starting_structure": "a calculated one from the Materials Project"}, "values": {"gap_slope_with_pressure_meV_per_GPa": -37.2, "gap_slope_with_log_volume_eV": 1.89, "least_direct_gap_slope_with_log_volume_eV": 1.98, "hydrostatic_bulk_modulus_GPa": 50.9}, "ground_state": {"method": "r²SCAN", "program": "dft", "energy_above_hull_meV_per_atom": 0, "band_gap_eV": 3.45, "band_gap_with_spin_orbit_eV": 3.44, "magnetic_order": "none"}, "notes_on_the_results": {"notes": ["With 2% less and more volume (steps of 0.02 in ln V), and the shape and atoms relaxed, the pressure changes by +1.05 and −0.99 GPa, which is a bulk modulus of 50.9 GPa. Each 1% of volume changes a by 0.18%, b by 0.35% and c by 0.33%, and the angles too.", "The r²SCAN gap changes by −37 meV when squeezed and by +38 meV when stretched, so dE/d ln V is 1.89 eV and dE/dP is −37.2 meV per GPa.", "The least direct gap changes by −40 meV when squeezed and by +40 meV when stretched, so its dE/d ln V is 1.98 eV and its dE/dP is −38.9 meV per GPa."]}, "run_times": {"this_property": ["r²SCAN relaxation in a fixed cell, 7 runs (52 atoms, 48 k-points): from 19 s (1 step) to 80 s (7 steps) on 16 vCPUs (AMD EPYC), summing to 6.8 min.", "r²SCAN single point with band energies, 3 runs (52 atoms, 18 k-points, bands at 47 k-points): 28 to 34 s each on 16 vCPUs (AMD EPYC), summing to 90 s.", "Together these used 2.2 vCPU-hours."]}}